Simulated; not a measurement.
{"formula": "Mn3O2F4", "space_group": "C2/m", "property": "effective masses", "method": {"name": "r²SCAN+U without spin–orbit coupling or phonons, as the bare bands' conductivity masses, averaged over each edge's carriers at 300 K", "program": "The DFT code and BoltzTraP2 26.3.1"}, "notes": ["A carrier's mass is the harmonic mean over directions.", "The distance to the next band is the least at one k-point, among the states within 0.1 eV of the edge.", "The masses are averaged over magnetic domains.", "The moments are held in their order, which a real crystal may have lost at 300 K. Another order, even of nearly the same energy, can halve or double a heavy mass.", "Values are capped at 50 mₑ. A heavier mass is only rough, and the interpolation's noise can make it far too light.", "These masses can depend strongly on the U, and with the same U two codes differed by a quarter in one of our tests. Real carriers in such a crystal may hop as small polarons, which are left out.", "The remaining notes are on the crystal's structure and ground state.", "In our tests on five chlorides and bromides, the gap in r²SCAN with a U was up to 1.5 eV too narrow. We have tested no fluoride, whose gap may be several eV too narrow.", "r²SCAN+U can choose the wrong magnetic order, or give one to a crystal that really has none."], "caution": "Some of these results are doubtful; see the notes after them.", "structure": {"cell": {"a": 9.007, "b": 7.091, "c": 6.993, "beta": 109.91}, "sites": [["Mn", "2a", 0, 0, 0], ["Mn", "2c", 0, 0, 0.5], ["Mn", "4i", 0.3332, 0, 0.8378], ["Mn", "4i", 0.3528, 0, 0.3304], ["O", "4i", 0.2467, 0, 0.0415], ["O", "4i", 0.4284, 0, 0.6274], ["F", "4g", 0, 0.3068, 0], ["F", "4i", 0.1291, 0, 0.3116], ["F", "8j", 0.1678, 0.1903, 0.6791]], "relaxed_in": "r²SCAN+U (U = 1.7 eV on Mn)", "starting_structure": "a calculated one from the Materials Project"}, "values": {"electron_mass_mₑ": 3.8, "electron_masses_by_direction_mₑ": {"along c": 1.3, "normal to the bc plane": "over 50", "along b": "over 50"}, "electron_density_of_states_mass_mₑ": 8.5, "effective_density_of_conduction_states_at_300_K_per_cm3": 6.3e+20, "distance_to_the_next_conduction_band_of_its_spin_eV": 0.09, "hole_mass_mₑ": 5.0, "hole_masses_by_direction_mₑ": {"at 4° from [10−1]": 3.3, "along b": 6.5, "at 19° from [101]": 7.0}, "hole_density_of_states_mass_mₑ": 5.5, "effective_density_of_valence_states_at_300_K_per_cm3": 3.2e+20, "distance_to_the_next_valence_band_of_its_spin_eV": 0.22}, "ground_state": {"method": "r²SCAN+U", "program": "dft", "energy_above_hull_meV_per_atom": 44, "magnetic_order": "antiferromagnetic"}, "notes_on_the_results": {"notes": ["Electrons: 1.30 mₑ along c, 120 normal to the bc plane and 200 along b, with a harmonic mean of 3.83. Their density-of-states mass, with all bands and valleys, is 8.54 mₑ. At the edge's own wavevector, the next band of its spin lies 0.18 eV higher. Among the states within 0.1 eV of the edge, that vertical distance falls to about 0.09 eV.", "The gap of these bands, 0.96 eV, is well under HSE06's, 2.18, but HSE06 can overstate the gaps of such compounds, so either may be the nearer.", "The magnetic cell is twice as large as the crystal's primitive cell. That folds the bands, so the next band can be the same one, brought from another wavevector.", "The remaining notes are on the crystal's structure and ground state.", "Another structure of this formula, one from the Materials Project in space group P4_2/mnm, lies 14 meV per atom below the crystal.", "In its magnetic order, a distortion strains the crystal by up to 0.3% and shifts atoms by up to 0.02 Å, which is averaged out in the structure that is given."], "on_the_method": {"known_error": "We have no test on magnets or on bands as narrow as its electrons' and holes', whose masses depend strongly on the functional and the U, and whose real carriers often hop as small polarons."}}, "run_times": {"this_property": ["r²SCAN+U single point with band energies, 5 runs (36 atoms, 96 k-points, spin-polarised): from 94 s (bands at 64 k-points) to 4.1 min (bands at 320 k-points) on 16 vCPUs, summing to 13 min.", "BoltzTraP2, band interpolation and Boltzmann transport (36 atoms, 10 bands, 492 irreducible k-points): 5 s on 4 vCPUs (AMD EPYC).", "Together these used 3.6 vCPU-hours."]}}